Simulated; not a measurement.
{"formula": "MgRu2Si2", "space_group": "I4/mmm", "property": "plasma frequency and Fermi velocity", "method": {"name": "r²SCAN", "program": "The DFT code and BoltzTraP2 26.3.1", "known_error": "In our tests on 28 metals, its plasma frequencies missed the measured ones by 13% in the median and were mostly too high, most of all in the magnets Fe and FeSn, at 1.7 and 2.6 times the measured."}, "notes": ["BoltzTraP2 interpolated the bands from 625 irreducible k-points. The sums over the Fermi surface are at 300 K, without spin–orbit coupling. The plasma frequency is Drude's, unscreened. All electrons are taken to have one mean free path λ, which isn't calculated. Correlations that make electrons heavier are left out."], "values": {"plasma_frequency_eV": 3.03, "rms_fermi_velocity_1e5_m_per_s": 5.51, "resistivity_times_mean_free_path_1e-16_ohm_m2": 31.3, "lowest_plasma_frequency_eV": 2.57, "highest_plasma_frequency_eV": 3.24, "resistivity_times_mean_free_path_along_best_axis_1e-16_ohm_m2": 26.2, "resistivity_times_mean_free_path_along_worst_axis_1e-16_ohm_m2": 51.6}, "structure": {"cell": {"a": 4.128, "c": 9.189}, "sites": [["Mg", "2a", 0, 0, 0], ["Ru", "4d", 0, 0.5, 0.25], ["Si", "4e", 0, 0, 0.3711]], "relaxed_in": "r²SCAN", "starting_structure": "a calculated one, made by putting other elements into a structure from the Materials Project or the Crystallography Open Database and relaxing it with the learned potential PET-OMat"}, "ground_state": {"method": "r²SCAN", "program": "dft", "energy_above_hull_meV_per_atom": 33, "magnetic_order": "none"}, "notes_on_the_results": {"notes": ["The plasma frequency is 3.24 eV in the ab plane and 2.57 along c, with a root mean square of 3.03. On their own k-mesh, these sums have 0.18 states per eV and atom at the Fermi level.", "The resistivity times λ is 26.2 × 10⁻¹⁶ Ω m² in the ab plane and 51.6 along c, with a harmonic mean of 31.3."]}, "run_times": {"this_property": ["r²SCAN single point with band energies, 4 runs (5 atoms, 600 k-points): from 10 s (bands at 100 k-points) to 14 s (bands at 264 k-points) on 4 vCPUs (Intel Xeon), summing to 50 s.", "r²SCAN single point with band energies (5 atoms, 600 k-points, bands at 625 k-points): 9 s on 16 vCPUs (Intel Xeon).", "BoltzTraP2, band interpolation and Boltzmann transport, 3 runs (5 atoms): from 5 s (5 bands, 100 irreducible k-points) to 7 s (5 bands, 625 irreducible k-points) on 4 vCPUs (Intel Xeon), summing to 17 s.", "Together these used 6.9 vCPU-minutes."]}}